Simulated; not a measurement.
{"formula": "ZrNiGa2", "space_group": "Cmcm", "property": "optical response and colour of a metal", "method": {"name": "r²SCAN", "program": "dft", "known_error": "In our tests on 21 metals, its reflectance near 633 nm missed the measured one by 4 percentage points in the median, but by 19 to 28 in copper, TiN and AuAl₂, and in an earlier test by 38 in VN."}, "notes": ["The spectrum is that of independent particles, without local fields or spin–orbit coupling. The free electrons' damping isn't calculated, but taken as 0.1 eV. The transitions between bands are smeared by 0.1 eV, and their lifetimes, which would smooth peaks and dips, are left out.", "A reflectance is a flat surface's at normal incidence, and the colour is that of its mirror reflection in daylight. They and ε are means over polarisations. The film is free-standing and has that mean ε, and the sunlight is AM1.5G. The sphere is far smaller than the wavelength, and a value for a range is a mean over photon energy.", "The lowest plasmon is taken as the first energy at which ε₁ rises through zero with an ε₂ under 2, or under 5 if that zero is sharp. The strongest peak of energy loss can lie far higher. Over 8 eV ε₁ often grazes zero, so the plasmon can be many eV wide, and another zero could have counted. Its energy hasn't been tested against measurement."], "values": {"unscreened_plasma_energy_of_free_electrons_eV": 3.59, "least_unscreened_plasma_energy_over_polarisations_eV": 3.03, "polarisation_of_plasmon_and_onset": "along b", "lowest_plasmon_eV": 16.44, "interband_onset_eV": null, "reflectance_percent": {"450 nm": 46, "550 nm": 50, "633 nm": 51, "650 nm": 53}, "permittivity_at_633_nm": {"ε1": 3.2, "ε2": 19}, "interband_ε2": {"0.5 eV": 20, "0.75 eV": 21, "1 eV": 23, "1.25 eV": 33, "1.5 eV": 30, "2 eV": 18, "3 eV": 17, "5 eV": 13}, "colour_CIELAB": {"L*": 76, "a*": -1, "b*": 3, "C*": 3}, "sunlight_absorbed_by_an_opaque_piece_percent": 47, "daylight_through_a_10_nm_film_percent": 23, "width_of_hyperbolic_range_eV": 0.0, "absorption_of_a_small_sphere_in_water_um2_per_um3": {"400 to 700 nm": 12, "700 to 1350 nm": 4.1}, "mean_interband_ε2_from_800_to_2500_nm": 26}, "structure": {"cell": {"a": 4.06, "b": 9.566, "c": 6.295}, "sites": [["Zr", "4c", 0, 0.0769, 0.25], ["Ni", "4c", 0, 0.7932, 0.25], ["Ga", "8f", 0, 0.3671, 0.0503]], "relaxed_in": "r²SCAN", "starting_structure": "a calculated one from the Alexandria database"}, "ground_state": {"method": "r²SCAN", "program": "dft", "energy_above_hull_meV_per_atom": 0, "magnetic_order": "none"}, "notes_on_the_results": {"notes": ["The free electrons' plasma energy is 3.59 eV (3.7 along a, 4.0 along b and 3.0 along c). The plasmon is given for light polarised along b, where the crystal conducts best. That polarisation's ε₁ first rises through zero at 0.71 eV, but with an ε₂ of 23 that is too damped to count as a plasmon. The lowest zero that is sharp, or has little loss, is the plasmon at 16.44 eV.", "Up to 8 eV, the mean ε₂ of the transitions between bands has a local peak of 34 at 1.4 eV. For light polarised along b, the ε₂ of the transitions between bands is already over 1 at 0.3 eV, the lowest energy that is looked at, so no onset is given. A clear window, in which it stays under 1 just above the plasmon, is looked for only where the plasmon lies under 5 eV.", "At 633 nm, by axis, ε is −1.2 + 15i along a, 7.0 + 23i along b and 3.7 + 19i along c. Depending on the polarisation, it reflects 50% along a, 52% along b and 50% along c, a contrast of 2 points.", "The absorption of a small sphere of it in water has no strong, clear peak between 0.5 and 5 eV, but rises to 42 μm² per μm³ by 5 eV. The sphere's plasmon needs ε₁ near −3.5 and a small ε₂.", "From 3.45 eV to 4.88 eV, ε₁ is negative for one polarisation and positive for another, and that is the widest of several such stretches. But to count as hyperbolic it has to be larger in size than ε₂ in both, and no such range is 0.05 eV wide. Within that stretch it comes nearest at 4.66 eV, where ε is 1.8 + 18i along a, −1.6 + 12i along b and 1.8 + 14i along c."]}, "run_times": {"this_property": ["r²SCAN single point with independent-particle optics (8 atoms, 540 k-points, 270-point k-mesh for the optics, 116 bands, k·p interpolation between the k-points): 71 s on 4 vCPUs (AMD EPYC)."]}}